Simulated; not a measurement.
{"formula": "Na2InPuBr8", "space_group": "P2/m", "property": "Bader charges", "method": {"name": "r²SCAN+U (U = 1 eV on Pu), with Bader's analysis of the density", "program": "our DFT code", "known_error": "In our tests on over 100 crystals, our DFT code's and VASP's mean charges of an element differed by 0.01 e in the median, and by about 0.3 e at most, in perchlorates, where our DFT code's match a calculation with all the electrons."}, "notes": ["Sites are numbered by element in the order of the structure's list, and are given only where an element's atoms differ by 0.05 e or more.", "A Bader charge is not an oxidation state: in a salt it's usually smaller, and in an alloy it also counts how the atoms share the space.", "Our own script averages the atoms' charges, and gives any maximum of the density on a bond between two like atoms of a non-metal or metalloid to those atoms.", "The values leave out spin–orbit coupling.", "The remaining notes are on the crystal's structure and ground state.", "With spin–orbit coupling a gap in r²SCAN+U is usually too narrow, so it needn't be nearer the real one than the gap without.", "r²SCAN+U can choose the wrong magnetic order, or give one to a crystal that really has none."], "caution": "The crystal's structure or ground state is in some doubt; see the notes after the results.", "structure": {"cell": {"a": 6.625, "b": 8.552, "c": 6.876, "beta": 93.58}, "sites": [["Na", "2i", 0, 0.2439, 0], ["In", "1g", 0.5, 0, 0.5], ["Pu", "1h", 0.5, 0.5, 0.5], ["Br", "2m", 0.2608, 0, 0.1803], ["Br", "2n", 0.2398, 0.5, 0.1596], ["Br", "4o", 0.2728, 0.2351, 0.651]], "relaxed_in": "r²SCAN+U (U = 1 eV on Pu)", "starting_structure": "a calculated one from the Alexandria database"}, "values": {"mean_charges_e": {"Na": 0.88, "In": 1.55, "Pu": 1.97, "Br": -0.66}, "charges_of_unlike_sites_e": {"Br1": -0.64, "Br2": -0.73, "Br3": -0.64}, "mean_basin_volumes_Å3": {"Na": 9.9, "In": 15.5, "Pu": 22.0, "Br": 40.9}}, "ground_state": {"method": "r²SCAN+U", "program": "our DFT code", "energy_above_hull_meV_per_atom": 36, "magnetic_order": "antiferromagnetic", "kind_of_order_is_decided_in_this_method": false}, "notes_on_the_results": {"notes": ["The remaining notes are on the crystal's structure and ground state.", "The ground state's moments on plutonium are the spins alone, without the orbital moments that spin–orbit coupling brings. The real moments on plutonium, and their order, may be quite different, or they may vanish.", "The magnetic order is undecided, since the lowest states are too close to rank with confidence."]}, "run_times": {"this_property": ["Our DFT code, r²SCAN+U single point with Bader charges (24 atoms, 54 k-points, spin-polarised): 48 s on 16 vCPUs (AMD EPYC)."]}}